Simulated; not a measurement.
{"formula": "Eu2AsI", "space_group": "R-3m", "property": "plasma frequency and Fermi velocity", "method": {"name": "r²SCAN+rVV10", "program": "The DFT code and BoltzTraP2 26.3.1", "known_error": "In our tests on 28 metals, its plasma frequencies missed the measured ones by 13% in the median and were mostly too high, most of all in the magnets Fe and FeSn, at 1.7 and 2.6 times the measured."}, "notes": ["BoltzTraP2 interpolated the bands from 438 irreducible k-points. The sums over the Fermi surface are at 300 K, without spin–orbit coupling. The plasma frequency is Drude's, unscreened. All electrons are taken to have one mean free path λ, which isn't calculated. Correlations that make electrons heavier are left out.", "These are the figures of the magnetic order that is given, and can change much with that order.", "The remaining notes are on the crystal's structure and ground state.", "r²SCAN can make the volume of a compound of divalent Eu 5% too small."], "caution": "Some of these results are doubtful; see the notes after them.", "values": {"plasma_frequency_eV": 0.81, "rms_fermi_velocity_1e5_m_per_s": 1.67, "resistivity_times_mean_free_path_1e-16_ohm_m2": 162, "lowest_plasma_frequency_eV": 0.68, "highest_plasma_frequency_eV": 0.87, "resistivity_times_mean_free_path_along_best_axis_1e-16_ohm_m2": 142, "resistivity_times_mean_free_path_along_worst_axis_1e-16_ohm_m2": 222, "spin_polarisation_of_current_percent": 100}, "structure": {"cell": {"a": 4.448, "c": 22.652}, "sites": [["Eu", "6c", 0, 0, 0.2647], ["As", "3a", 0, 0, 0], ["I", "3b", 0, 0, 0.5]], "relaxed_in": "r²SCAN+rVV10", "starting_structure": "a calculated one, made by putting other elements into a structure from the Materials Project or the Crystallography Open Database and relaxing it with the learned potential PET-OMat"}, "ground_state": {"method": "r²SCAN+rVV10", "program": "dft", "energy_above_hull_meV_per_atom": 0, "magnetic_order": "ferromagnetic"}, "notes_on_the_results": {"notes": ["The plasma frequency is 0.87 eV in the ab plane and 0.68 along c, with a root mean square of 0.81.", "The resistivity times λ is 142 × 10⁻¹⁶ Ω m² in the ab plane and 222 along c, with a harmonic mean of 162.", "The mean plasma frequency is 0.81 eV for the majority spin and 0.01 eV for the minority spin, which add in squares. In these sums the two spins have 0.29 and 0.00 states per eV and atom. With one relaxation time, the current's spin polarisation is 100%, in favour of the majority spin.", "r²SCAN+rVV10 puts europium's filled 4f states too high, so the real crystal may be a semiconductor, with no Fermi surface.", "The remaining notes are on the crystal's structure and ground state.", "r²SCAN puts europium's filled 4f states too high, which often closes a gap, and then makes its magnetic order unreliable. In that functional the crystal's electrons nearly fill whole bands, so the real one may well be a semiconductor.", "Spin–orbit coupling takes the ground state's density of states at the Fermi level from 0.33 to 1.04 per eV per atom. So large a change may come from a sharp peak, and is then unreliable.", "r²SCAN+rVV10 can choose the wrong magnetic order in a metal."]}, "run_times": {"this_property": ["r²SCAN+rVV10 single point with band energies, 5 runs (4 atoms, 2,048 k-points, spin-polarised): from 24 s (bands at 66 k-points) to 51 s (bands at 438 k-points) on 16 vCPUs (Intel Xeon), summing to 2.6 min.", "BoltzTraP2, band interpolation and Boltzmann transport, 3 runs (4 atoms, 16 bands): from 10 s (66 irreducible k-points) to 12 s (438 irreducible k-points) on 4 vCPUs (AMD EPYC), summing to 34 s.", "Together these used 44 vCPU-minutes."]}}